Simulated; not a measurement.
{"formula": "ZnNiGe2O6", "space_group": "P2_1/c", "property": "Bader charges", "method": {"name": "r²SCAN+U (U = 2.4 eV on Ni), with Bader's analysis of the density", "program": "our DFT code", "known_error": "In our tests on over 100 crystals, our DFT code's and VASP's mean charges of an element differed by 0.01 e in the median, and by about 0.3 e at most, in perchlorates, where our DFT code's match a calculation with all the electrons."}, "notes": ["A Bader charge is not an oxidation state: in a salt it's usually smaller, and in an alloy it also counts how the atoms share the space.", "Our own script averages the atoms' charges, and gives any maximum of the density on a bond between two like atoms of a non-metal or metalloid to those atoms.", "The remaining notes are on the crystal's structure and ground state.", "In our tests on oxides of divalent Mn or Ni, the gap in r²SCAN with a U was mostly too narrow, by up to 1.8 eV.", "r²SCAN+U can choose the wrong magnetic order, or give one to a crystal that really has none."], "structure": {"cell": {"a": 9.62, "b": 9.019, "c": 5.367, "beta": 102.84}, "sites": [["Zn", "4e", 0.2437, -0.0026, 0.4546], ["Ni", "4e", 0.247, 0.1583, 0.9626], ["Ge", "4e", 0.0579, 0.6618, 0.3262], ["Ge", "4e", 0.4552, 0.6568, 0.7464], ["O", "4e", 0.1128, 0.6817, 0.6656], ["O", "4e", 0.129, 0.1653, 0.243], ["O", "4e", 0.1394, 0.5083, 0.2323], ["O", "4e", 0.3594, 0.1645, 0.6825], ["O", "4e", 0.3749, 0.015, 0.2045], ["O", "4e", 0.3818, 0.7138, 1.0074]], "relaxed_in": "r²SCAN+U (U = 2.4 eV on Ni)", "starting_structure": "a calculated one from the Materials Project"}, "values": {"mean_charges_e": {"Zn": 1.4, "Ni": 1.39, "Ge": 2.47, "O": -1.29}, "mean_basin_volumes_Å3": {"Zn": 9.4, "Ni": 8.9, "Ge": 7.8, "O": 13.3}}, "ground_state": {"method": "r²SCAN+U", "program": "our DFT code", "energy_above_hull_meV_per_atom": 53, "magnetic_order": "antiferromagnetic"}, "notes_on_the_results": {"notes": ["The remaining notes are on the crystal's structure and ground state.", "Another structure of this formula, one from the Materials Project in space group C2/c, lies 6 meV per atom below the crystal."]}, "run_times": {"this_property": ["Our DFT code, r²SCAN+U single point with Bader charges (40 atoms, 84 k-points, spin-polarised): 2.4 min on 16 vCPUs (AMD EPYC)."]}}